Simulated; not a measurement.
{"reaction": "[SiO₂(OH)₂]²⁻ + C₆H₆O ⇌ [SiO₂(C₆H₅O)(OH)]²⁻ + H₂O", "what": "Exchange of hydroxide, oxide or water for C₆H₆O, to give Si(IV) with 1 × phenolate, at a net charge of −2", "ligand": {"name": "phenolate", "as_a_neutral_molecule": "C₆H₆O", "SMILES_without_its_movable_protons,_and_with_its_donors_numbered": "[O-:1]c1ccccc1"}, "about": "An equilibrium in water at 25 °C and infinite dilution, of the sort that decides what wet etches, cleans and polishes dissolve and keep in solution. A complex here has one central atom, and is given in its lowest form found, with whatever number of bound waters that has. Ions and ligands are crossed to fill series, so many of these species would really precipitate, polymerise or react further, or form too slowly to be seen, and none of that is considered.", "series": ["Exchange of hydroxide, oxide or water for C₆H₆O, to give M(IV) with 1 × phenolate, at a net charge of −2", "Exchange of hydroxide, oxide or water for L, with a charge of 0, to give Si(IV) with 1 × L, at a net charge of −2", "Exchange of hydroxide, oxide or water for C₆H₆O, to give Si(IV) with n × phenolate, at a net charge of −2", "Exchange of hydroxide, oxide or water for C₆H₆O, to give Si(IV) with 1 × phenolate, at a net charge of q"], "method": {"solvent": "There are two models of the water, both inside a continuum. The fuller one gives each solute 12 explicit outer waters, beyond any that are bound to its centre. The other has no outer waters. The continuum has no hydrogen bonds, and hydrates small or highly charged ions too weakly, so without outer waters a reaction that neutralises charge is often too favourable by many powers of ten.", "structures": "The learned potential OrbMol-v2, with a cheap continuum and corrections from DFT, searched the number of bound waters, the donors, the protons' places, the shape and the conformation. The lowest forms were then relaxed in B3LYP-D4 by PySCF, in C-PCM water with SMD's radii, with def2-SVP on H to F, def2-TZVP on heavier atoms (less the main groups' f functions), and diffuse functions on N, chalcogens and halogens. They were ranked by their free energy in ωB97M-V, the main method, less 8 kJ/mol for each bound water, which is our estimate of its gain from outer waters. The lowest was given outer waters, as were any close second and any likely form with one or two more bound waters, which may last only among outer ones. The lowest of those was then taken, by that method and the potential's vibrations, or by DFT's own where those were in doubt. It's used in every method. The model with no outer waters uses the form from which that cluster was begun, which needn't be its own lowest. Except under its clusters, a species is described below as it is with no outer waters.", "outer_waters": "The learned potential searched about 250 arrangements of the outer waters on that form, and B3LYP-D4 relaxed the whole of the likeliest cluster in which the solute keeps its protons and ligands. Its vibrations are from one-sided differences of DFT's forces, less the potential's estimate of their anharmonic error. A solute X has the chemical potential of X(H₂O)₁₂, less that of (H₂O)₁₂ at a twelfth of the liquid's concentration. One minimum so stands for the liquid's many arrangements. Bound waters may come off as it relaxes, which leaves more than 12 outer ones, and those further ones are subtracted at water's own chemical potential. The solute's conformation isn't searched again among the waters, so it may keep an inner hydrogen bond that they would really open. A free ligand, or an ion with only water's ligands, usually has the mean of two or three independent searches. Any CCSD(T) value with outer waters is ωB97M-V's, plus what CCSD(T) changes in the reaction without them, in which each proton is for this counted as H₃O⁺ less H₂O. There is none if a species has another form among the waters.", "free_energies": "All methods share the terms for nuclear motion: a rigid rotor with B3LYP-D4's unscaled harmonic vibrations, from differences of its forces, with Grimme's free-rotor entropy for modes under about 100 cm⁻¹. Small imaginary wavenumbers, which waters' nearly free turns often give, count as real. The terms include the spin's multiplicity and the symmetry number, which for a complex and its clusters is that of its donors on the nearest ideal polyhedron, halved if it's chiral and its ligand isn't. A linear complex has the whole molecule's, if that is larger. Other forms, conformers and orbital degeneracy aren't counted. Solutes are at 1 mol/L, and water is the pure liquid.", "energies": "Final energies are single points by PySCF, in the def2-TZVPD basis with density fitting, in SMD's continuum of water at 25 °C, with SMD18's radii for Br and I and at least 2 Å for each metal. Elements past Kr have def2's scalar-relativistic core potentials, and there is no other relativity, no spin–orbit coupling and no counterpoise correction. The second continuum is C-PCM, with 1.2 times the van der Waals radii (1.32 Å for H, and at least 2.4 Å for metals) and no surface tensions. The values in a vacuum are on the same structures. There most ions with two or more negative charges don't bind their last electrons, which only the basis holds in. CCSD(T) is a composite estimate of its basis limit in a vacuum, with ωB97M-V's solvation energy added: Hartree–Fock in quadruple zeta, MP2's correlation extrapolated from triple and quadruple zeta (both by PySCF), and Psi4's DLPNO-CCSD(T) less its local MP2 in triple zeta, with its normal cut-offs, but for a tight one on pairs and looser ones on triples. The bases are jun-cc-pV(n+d)Z for H, B to F and Al to Cl, cc-pwCVnZ for the d block, and aug-cc-pwCVnZ less its highest diffuse shell for the heavier p block, with core potentials from Cu on. The d block's outer cores and the heavier p block's d shells are correlated, and other cores are frozen. On 14 small reactions of ours, the local approximation was 0.014 eV (0.6% of their mean size) from canonical CCSD(T) on average, and at most 0.04 eV (3%), and bound every complex a little too weakly.", "water": "With outer waters, a water molecule's chemical potential is the step from (H₂O)₁₂ to (H₂O)₁₃, by the means of about 16 searches of each. Without them, it's that of one molecule in the continuum, at 55.34 mol/L.", "properties": "Charges, spins and Wiberg's bond orders are of ωB97M-V's orbitals in SMD, in intrinsic atomic orbitals that are built on the free atoms' Hartree–Fock orbitals. The frontier levels are that calculation's too, where the lowest empty one is often a diffuse state, and the dipole is about the centre of mass.", "tests": "Of 464 species that were searched again with twice the starts, 13 came out over 14 kJ/mol lower with outer waters, which is 2.5 powers of ten in a constant, and 13 as much higher. The largest fall was 25 kJ/mol. Of 925 searches of outer waters on ions that had several, 1 ended over 25 kJ/mol above their middle one, or the lower of two. Such a stray is left out, but wouldn't be noticed in a complex with a ligand, which nearly always has only one. In 189 reactions with no outer waters, ωB97M-V/def2-QZVPPD was 2.9 kJ/mol from the main method on average (4.2% of their free energies' mean size). In 189 reactions with no outer waters, ωB97M-V by Psi4 was 0.9 kJ/mol from the main method on average (1.3% of their free energies' mean size).", "runs": "The runs below include those on rival forms, whose warnings needn't apply to the forms that are used."}, "results": [{"model": "with 12 outer waters", "equation": "[SiO₂(OH)₂]²⁻ + C₆H₆O ⇌ [SiO₂(C₆H₅O)(OH)]²⁻ + H₂O", "known_error": "We found too few measured constants of this sort to check it. As a rough guide, this is the check of our binding constants. Against 553 binding constants that were measured, or follow from measured constants, ωB97M-V's values with 12 outer waters were 2.5 powers of ten off on average (50% of their mean size), with a mean error of +1.8.", "scatter": "Independent searches of one solute's outer waters scatter by about 6 kJ/mol, which here is a standard deviation of about 1.3 in the value.", "log₁₀ K of exchange": {"ωB97M-V": -1.9, "PBE0-D3(BJ)": -2.8, "r²SCAN-D4": -3.1, "CCSD(T)": -1.7}, "agreement": "The 4 methods agree in sign, and span 1.4, or 74% of ωB97M-V's value. They share the structures and the model of the water, whose errors aren't in that spread."}, {"model": "with no outer waters", "equation": "[SiO₂(OH)₂]²⁻ + C₆H₆O ⇌ [SiO₂(C₆H₅O)(OH)]²⁻ + H₂O", "known_error": "We found too few measured constants of this sort to check it. As a rough guide, this is the check of our binding constants. Against 553 binding constants that were measured, or follow from measured constants, ωB97M-V's values with no outer waters were 9.3 powers of ten off on average (185% of their mean size), with a mean error of +9.3.", "log₁₀ K of exchange": {"ωB97M-V": -1.2, "PBE0-D3(BJ)": -1.2, "r²SCAN-D4": -0.9, "LC-ωPBE-D3(BJ)": -1.2, "CCSD(T)": -1.0}, "agreement": "The 5 methods agree in sign, and span 0.3, or 25% of ωB97M-V's value. They share the structures and the model of the water, whose errors aren't in that spread.", "in_another_continuum": {"ωB97M-V in C-PCM": -0.2}}], "free_energy's_parts_kJ_per_mol": {"ωB97M-V energy in a vacuum": -99.2, "ωB97M-V SMD solvation": 88.6, "B3LYP-D4 nuclear motion, with spin and symmetry": 17.3, "total with no outer waters": 6.7, "ωB97M-V change to the model with outer waters": 4.1, "total with 12 outer waters": 10.8}, "species": [{"species": "[SiO₂(OH)₂]²⁻", "spin": "singlet", "coordination_number": 4, "shape": "tetrahedral", "bonds_to_the_centre": [{"donor": "O", "B3LYP-D4_lengths_Å": [1.593, 1.598], "ωB97M-V_bond_orders": [1.0, 1.0]}, {"donor": "OH", "B3LYP-D4_lengths_Å": [1.719, 1.719], "ωB97M-V_bond_orders": [0.59, 0.59]}], "ωB97M-V_charges_e": {"Si": 1.77, "OH, on average": -0.59, "O, on average": -1.3}, "most_positive_proton": {"on": "O", "ωB97M-V_charge_e": 0.391, "B3LYP-D4_bond_length_Å": 0.967}, "ωB97M-V_levels_eV": {"highest filled": -8.659, "lowest empty": 0.927}, "ωB97M-V_dipole_D": 7.81, "ωB97M-V_SMD_solvation_energy_kJ_per_mol": -1032.9, "CCSD_T1_diagnostic": 0.0175, "B3LYP-D4_zero_point_energy_kJ_per_mol": 88.7, "symmetry_number": 2, "searched": {"relaxations by the learned potential": 264, "constitutions ranked by DFT": 9, "forms that DFT began to relax": 7}, "its_clusters_with_outer_waters": [{"hydrogen_bonds_given_to_the_outer_waters": 2, "hydrogen_bonds_taken_from_them": 8, "ωB97M-V_charge_on_them_e": -0.68, "B3LYP-D4_bonds_to_the_centre_Å": {"O": [1.605, 1.613], "OH": [1.678, 1.679]}, "ωB97M-V_chemical_potential_less_that_with_no_outer_waters_kJ_per_mol": -88.7}, {"hydrogen_bonds_given_to_the_outer_waters": 2, "hydrogen_bonds_taken_from_them": 8, "ωB97M-V_charge_on_them_e": -0.65, "B3LYP-D4_bonds_to_the_centre_Å": {"O": [1.605, 1.615], "OH": [1.678, 1.683]}, "ωB97M-V_chemical_potential_less_that_with_no_outer_waters_kJ_per_mol": -84.2}, {"hydrogen_bonds_given_to_the_outer_waters": 2, "hydrogen_bonds_taken_from_them": 8, "ωB97M-V_charge_on_them_e": -0.67, "B3LYP-D4_bonds_to_the_centre_Å": {"O": [1.61, 1.61], "OH": [1.667, 1.688]}, "ωB97M-V_chemical_potential_less_that_with_no_outer_waters_kJ_per_mol": -87.5}]}, {"species": "C₆H₆O", "spin": "singlet", "most_positive_proton": {"on": "O", "ωB97M-V_charge_e": 0.419, "B3LYP-D4_bond_length_Å": 0.97}, "ωB97M-V_most_negative_donor's_charge_e": -0.57, "ωB97M-V_levels_eV": {"highest filled": -8.625, "lowest empty": 1.173}, "ωB97M-V_dipole_D": 1.96, "ωB97M-V_SMD_solvation_energy_kJ_per_mol": -23.2, "CCSD_T1_diagnostic": 0.0111, "B3LYP-D4_zero_point_energy_kJ_per_mol": 273.9, "symmetry_number": 1, "searched": {"relaxations by the learned potential": 132, "constitutions ranked by DFT": 1, "forms that DFT began to relax": 1}, "its_clusters_with_outer_waters": [{"hydrogen_bonds_given_to_the_outer_waters": 1, "hydrogen_bonds_taken_from_them": 2, "ωB97M-V_charge_on_them_e": 0.02, "ωB97M-V_chemical_potential_less_that_with_no_outer_waters_kJ_per_mol": 15.0}, {"hydrogen_bonds_given_to_the_outer_waters": 1, "hydrogen_bonds_taken_from_them": 2, "ωB97M-V_charge_on_them_e": 0.0, "ωB97M-V_chemical_potential_less_that_with_no_outer_waters_kJ_per_mol": 13.9}, {"hydrogen_bonds_given_to_the_outer_waters": 1, "hydrogen_bonds_taken_from_them": 2, "ωB97M-V_charge_on_them_e": 0.0, "ωB97M-V_chemical_potential_less_that_with_no_outer_waters_kJ_per_mol": 15.1}]}, {"species": "[SiO₂(C₆H₅O)(OH)]²⁻", "spin": "singlet", "coordination_number": 4, "shape": "tetrahedral", "bonds_to_the_centre": [{"donor": "phenolic O of C₆H₅O", "B3LYP-D4_lengths_Å": [1.74], "ωB97M-V_bond_orders": [0.53]}, {"donor": "O", "B3LYP-D4_lengths_Å": [1.588, 1.59], "ωB97M-V_bond_orders": [1.01, 1.02]}, {"donor": "OH", "B3LYP-D4_lengths_Å": [1.709], "ωB97M-V_bond_orders": [0.6]}], "ωB97M-V_charges_e": {"Si": 1.77, "C₆H₅O": -0.63, "O, on average": -1.28, "OH": -0.57}, "most_positive_proton": {"on": "O", "ωB97M-V_charge_e": 0.395, "B3LYP-D4_bond_length_Å": 0.968}, "ωB97M-V_levels_eV": {"highest filled": -8.163, "lowest empty": 0.99}, "ωB97M-V_dipole_D": 20.87, "ωB97M-V_SMD_solvation_energy_kJ_per_mol": -936.8, "CCSD_T1_diagnostic": 0.0152, "B3LYP-D4_zero_point_energy_kJ_per_mol": 302.9, "symmetry_number": 1, "searched": {"relaxations by the learned potential": 176, "constitutions ranked by DFT": 6, "forms that DFT began to relax": 9}, "B3LYP-D4_harmonic_wavenumbers_cm⁻¹": "34 72 112 198 231 255 282 328 358 399 424 457 528 553 620 678 702 709 781 839 868 879 917 918 994 1005 1015 1042 1046 1088 1148 1167 1290 1313 1359 1478 1516 1624 1648 3168 3174 3186 3194 3221 3814", "B3LYP-D4_atoms_Å": "Si 0.000 0.000 0.000; O 0.383 -0.407 1.648; C 1.472 -1.030 2.143; C 2.451 -1.639 1.333; C 3.552 -2.273 1.916; C 3.705 -2.317 3.306; C 2.732 -1.715 4.114; C 1.629 -1.079 3.543; H 2.345 -1.612 0.249; H 4.302 -2.738 1.269; H 4.570 -2.813 3.754; H 2.833 -1.739 5.203; H 0.869 -0.607 4.172; O 1.257 0.707 -0.666; O -0.157 -1.538 -0.728; O -1.421 0.708 0.085; H -0.994 -1.972 -0.511", "its_clusters_with_outer_waters": [{"hydrogen_bonds_given_to_the_outer_waters": 1, "hydrogen_bonds_taken_from_them": 7, "ωB97M-V_charge_on_them_e": -0.64, "B3LYP-D4_bonds_to_the_centre_Å": {"phenolic O of C₆H₅O": [1.696], "O": [1.597, 1.604], "OH": [1.674]}, "ωB97M-V_chemical_potential_less_that_with_no_outer_waters_kJ_per_mol": -77.1}], "the_first_cluster's_B3LYP-D4_atoms_Å": "Si 0.000 0.000 0.000; O 0.315 -0.149 1.660; C 1.197 -0.946 2.314; C 1.945 -1.947 1.670; C 2.832 -2.737 2.408; C 2.987 -2.547 3.785; C 2.239 -1.550 4.424; C 1.351 -0.755 3.698; H 1.835 -2.110 0.598; H 3.407 -3.511 1.893; H 3.682 -3.169 4.355; H 2.347 -1.389 5.500; H 0.765 0.025 4.190; O 1.355 0.325 -0.782; O -0.556 -1.502 -0.486; O -1.176 1.085 -0.103; H -1.536 -1.609 -0.509; O 3.250 -1.288 -1.672; H 3.413 -0.912 -2.563; H 2.559 -0.676 -1.277; O -2.732 0.705 -2.225; H -2.134 0.912 -1.445; H -3.395 1.410 -2.229; O 1.129 -3.048 -2.011; H 0.475 -2.538 -1.475; H 1.955 -2.514 -1.926; O 0.396 -2.704 -4.633; H 0.274 -3.594 -4.994; H 0.651 -2.851 -3.686; O 0.887 0.669 -3.404; H 1.029 0.556 -2.421; H 0.479 1.557 -3.505; O 2.366 2.726 -0.618; H 2.015 1.778 -0.681; H 2.814 2.885 -1.462; O 3.348 -0.042 -4.240; H 3.934 0.729 -4.236; H 2.448 0.316 -4.013; O -1.320 5.408 0.813; H -0.952 4.714 0.208; H -1.565 6.140 0.227; O -0.321 3.458 -0.817; H -0.677 2.557 -0.521; H 0.655 3.359 -0.722; O -3.351 -1.503 -0.607; H -3.293 -0.822 -1.314; H -3.457 -0.950 0.201; O -0.398 3.171 -3.532; H -0.404 3.340 -2.554; H 0.149 3.879 -3.904; O -3.218 0.432 1.441; H -3.909 1.102 1.335; H -2.444 0.758 0.884"}], "run_times": ["a search by a learned potential (OrbMol-v2, with a cheap continuum), with single points by B3LYP-D4 in C-PCM water in PySCF, 3 runs (3 to 13 atoms): 18 to 106 s each on 8 vCPUs (AMD EPYC, Intel Xeon).", "relaxation of the likeliest forms by B3LYP-D4 in C-PCM water, in PySCF, 4 runs (3 to 13 atoms): 17 to 113 s each on 4 vCPUs (AMD EPYC).", "a search by a learned potential (OrbMol-v2, with a cheap continuum), with single points and forces by B3LYP-D4 in C-PCM water in PySCF, 2 runs (13 to 23 atoms): 115 to 611 s each on 8 vCPUs (AMD EPYC).", "vibrations by B3LYP-D4 in C-PCM water, in PySCF, 3 runs (3 to 13 atoms): 5 to 254 s each on 4 vCPUs (AMD EPYC).", "def2-TZVPD single points in PySCF, in four functionals in SMD water, and in ωB97M-V also in C-PCM and a vacuum, 8 runs (3 to 17 atoms): 11 to 419 s each on 4 vCPUs (AMD EPYC).", "a search for forms with more bound waters by a learned potential (OrbMol-v2, with a cheap continuum), with single points by B3LYP-D4 in C-PCM water in PySCF, 2 runs (13 to 23 atoms): 33 to 125 s each on 8 vCPUs (AMD EPYC).", "a search of outer waters by a learned potential (OrbMol-v2, with a cheap continuum), 7 runs (43 to 53 atoms): 500 to 1,041 s each on 32 vCPUs (AMD EPYC, Intel Xeon).", "relaxation with outer waters by B3LYP-D4 in C-PCM water, in PySCF, 7 runs (43 to 53 atoms): 419 to 1,036 s each on 16 vCPUs (AMD EPYC, Intel Xeon).", "vibrations with outer waters by B3LYP-D4 in C-PCM water, in PySCF, 8 runs (43 to 53 atoms): 1,348 to 2,248 s each on 32 vCPUs (AMD EPYC, Intel Xeon).", "def2-TZVPD single points in PySCF, in three functionals in SMD water, 6 runs (43 to 49 atoms): 539 to 793 s each on 16 vCPUs (AMD EPYC).", "relaxation of the likeliest forms by B3LYP-D4 in C-PCM water, in PySCF (23 atoms): 778 s on 8 vCPUs (AMD EPYC).", "vibrations by B3LYP-D4 in C-PCM water, in PySCF (17 atoms): 266 s on 16 vCPUs (Intel Xeon).", "def2-TZVPD single points in PySCF, in three functionals in SMD water (53 atoms): 587 s on 32 vCPUs (AMD EPYC)."]}